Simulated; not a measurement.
{"formula": "Li3Ni2SbO6", "space_group": "C2/m", "property": "phonon spectrum", "method": {"name": "harmonic phonons by finite displacements in r²SCAN+U", "program": "The DFT code for the forces and phonopy 4.13 for the interpolation, with our own scripts for the force constants and sums", "known_error": "In our tests of r²SCAN on magnetic insulators, mostly with a U, the highest optical frequency at Γ, without any longitudinal shift, was typically 1% from the measured one and at worst 35% (17 crystals), and the entropy, which lacks the spins' part, up to 22% too low (4)."}, "notes": ["The force constants are from frozen waves at 8 distinct wavevectors, on a superlattice that is at least 10 Å across.", "Its magnetic state has less symmetry than its space group, as has any distortion that comes with it, which can split modes, and where it makes two kinds of one named point, the softer is listed.", "The LO–TO splitting is from Born charges and ε∞ found by perturbation theory with PBEsol+U, on the crystal as relaxed in PBEsol+U, with a U of 6.2 eV on Ni, so the longitudinal modes and the highest frequency are less sure than the rest.", "The optical frequencies at Γ are without the shift of the longitudinal modes.", "The sums over the modes are given whether or not the crystal survives to each temperature, and leave out anharmonicity, thermal expansion and the spins' part.", "An instability between the calculated wavevectors could be missed, as could a weak one to a uniform strain.", "The Debye temperature is that of a Debye spectrum with the same mean frequency, and can lie far from the usual one, which rests on the sound waves.", "The dispersion's lines are in the reciprocal axes of the conventional cell, and run from Γ up to the wave that doubles the primitive cell. A point with * is interpolated, which is least sure for the lowest branches, and can make a real mode imaginary. At ζ = 0 the longitudinal modes have their shift for that direction. The moments make some equivalent directions unlike. Each line is only one of those, and its indices don't say which.", "Wavevectors q are in the reciprocal axes of the conventional cell. After ≡ comes the shortest equivalent one.", "The values leave out spin–orbit coupling.", "The remaining notes are on the crystal's structure and ground state.", "In our tests on oxides of divalent Mn or Ni, the gap in r²SCAN with a U was mostly too narrow, by up to 1.8 eV.", "r²SCAN+U can choose the wrong magnetic order, or give one to a crystal that really has none."], "caution": "The crystal's structure or ground state is in some doubt; see the notes after the results.", "structure": {"cell": {"a": 5.181, "b": 8.964, "c": 5.135, "beta": 109.74}, "sites": [["Li", "2a", 0, 0, 0], ["Li", "4g", 0, 0.3248, 0], ["Ni", "4h", 0, 0.1664, 0.5], ["Sb", "2d", 0, 0.5, 0.5], ["O", "4i", 0.2578, 0, 0.7287], ["O", "8j", 0.237, 0.3404, 0.7333]], "relaxed_in": "r²SCAN+U (U = 2.4 eV on Ni)", "starting_structure": "a measured one from the Crystallography Open Database"}, "values": {"has_imaginary_modes": false, "highest_frequency_cm-1": 675, "optical_frequencies_at_gamma_cm-1": [144, 172, 178, 192, 251, 262, 266, 271, 282, 282, 291, 330, 334, 334, 335, 348, 357, 358, 368, 371, 407, 411, 448, 456, 465, 492, 509, 531, 541, 569, 590, 601, 637], "highest_longitudinal_frequency_at_gamma_cm-1": 675, "frequencies_at_zone_boundary_cm-1": {"q = (0, 0, 1/2)": [69, 71, 142, 148, 162, 175, 189, 248, 261, 267, 270, 275, 303, 310, 310, 325, 330, 338, 354, 360, 362, 376, 403, 413, 441, 451, 459, 463, 495, 528, 535, 575, 588, 599, 647, 661], "q = (1, 0, 0) ≡ (0, 1, 0)": [108, 124, 131, 152, 181, 189, 194, 225, 229, 236, 250, 273, 293, 308, 316, 322, 336, 345, 346, 364, 370, 376, 386, 412, 415, 430, 479, 481, 510, 512, 528, 565, 583, 611, 646, 662], "q = (1/2, 1/2, 0)": [118, 118, 134, 184, 184, 191, 202, 216, 234, 238, 249, 268, 289, 301, 308, 324, 344, 349, 357, 361, 370, 386, 398, 404, 423, 424, 459, 484, 498, 510, 558, 575, 580, 599, 644, 655], "q = (1, 0, 1/2) ≡ (0, 1, 1/2)": [121, 146, 153, 173, 181, 192, 198, 204, 224, 225, 250, 263, 300, 302, 304, 323, 346, 348, 349, 360, 369, 374, 392, 400, 420, 426, 453, 497, 501, 524, 570, 576, 592, 605, 614, 644], "q = (1/2, 1/2, 1/2)": [122, 128, 142, 164, 167, 191, 202, 213, 218, 243, 254, 254, 284, 284, 310, 322, 343, 344, 359, 366, 369, 376, 381, 408, 421, 436, 446, 502, 506, 520, 540, 563, 600, 607, 633, 648]}, "dispersion_cm-1": {"(ζ, 0, 0)": {"ζ = 0": [0, 0, 0, 156, 178, 192, 195, 251, 262, 266, 271, 282, 284, 291, 330, 334, 335, 341, 348, 358, 360, 371, 407, 410, 448, 456, 465, 488, 509, 520, 531, 541, 582, 590, 637, 672], "ζ = 1/2*": [105, 122, 145, 177, 177, 193, 202, 211, 227, 234, 274, 276, 281, 294, 307, 319, 345, 346, 360, 365, 377, 389, 393, 406, 418, 418, 460, 486, 497, 515, 555, 569, 580, 606, 639, 659], "ζ = 1": [108, 124, 131, 152, 181, 189, 194, 225, 229, 236, 250, 273, 293, 308, 316, 322, 336, 345, 346, 364, 370, 376, 386, 412, 415, 430, 479, 481, 510, 512, 528, 565, 583, 611, 646, 662]}, "(0, ζ, 0)": {"ζ = 0": [0, 0, 0, 144, 172, 178, 227, 251, 262, 266, 271, 282, 282, 291, 330, 334, 334, 335, 357, 358, 368, 371, 394, 411, 448, 456, 465, 492, 509, 520, 531, 541, 569, 601, 637, 670], "ζ = 1/2*": [53, 81, 130, 145, 164, 179, 222, 230, 252, 254, 259, 267, 281, 310, 319, 322, 336, 343, 355, 367, 373, 380, 387, 417, 419, 436, 482, 485, 499, 522, 529, 564, 567, 606, 640, 668], "ζ = 1": [108, 124, 131, 152, 181, 189, 194, 225, 229, 236, 250, 273, 293, 308, 316, 322, 336, 345, 346, 364, 370, 376, 386, 412, 415, 430, 479, 481, 510, 512, 528, 565, 583, 611, 646, 662]}, "(0, 0, ζ)": {"ζ = 0": [0, 0, 0, 144, 172, 178, 192, 251, 262, 268, 271, 282, 290, 291, 330, 334, 335, 337, 348, 358, 364, 371, 407, 410, 448, 456, 465, 483, 509, 531, 538, 541, 590, 597, 637, 659], "ζ = 1/4*": [48, 49, 99, 142, 170, 177, 191, 254, 257, 262, 271, 284, 293, 298, 325, 330, 334, 340, 348, 360, 363, 369, 406, 416, 446, 449, 466, 467, 494, 534, 538, 559, 588, 599, 642, 660], "ζ = 1/2": [69, 71, 142, 148, 162, 175, 189, 248, 261, 267, 270, 275, 303, 310, 310, 325, 330, 338, 354, 360, 362, 376, 403, 413, 441, 451, 459, 463, 495, 528, 535, 575, 588, 599, 647, 661]}}, "density_of_states": {"bin_width_cm-1": 40, "percent_of_modes": [0, 1, 3, 6, 8, 8, 8, 8, 10, 11, 8, 4, 6, 5, 5, 4, 4]}, "mean_frequency_cm-1": 358, "mean_frequency_by_element_cm-1": {"Li": 311, "Ni": 235, "Sb": 243, "O": 442}, "debye_temperature_of_the_mean_frequency_K": 687, "widest_gap_cm-1": 0, "zero_point_energy_meV_per_atom": 66.6, "vibrational_free_energy_meV_per_atom": {"50 K": 67, "100 K": 66, "200 K": 59, "298 K": 45, "600 K": -35, "1000 K": -196}, "vibrational_entropy_J_per_K_mol_atoms": {"50 K": 0.6, "100 K": 3.0, "200 K": 10.4, "298 K": 17.2, "600 K": 32.3, "1000 K": 44.5}, "isochoric_heat_capacity_J_per_K_mol_atoms": {"50 K": 1.6, "100 K": 6.4, "200 K": 14.9, "298 K": 19.2, "600 K": 23.3, "1000 K": 24.3}, "isochoric_specific_heat_at_298_K_J_per_g_K": 0.648, "mean_on_site_force_constant_N_per_m": {"Li": 44, "Ni": 223, "Sb": 617, "O": 201}, "rms_displacement_along_one_axis_at_298_K_Å": {"Li": 0.134, "Ni": 0.065, "Sb": 0.056, "O": 0.073}, "rms_displacement_along_one_axis_at_0_K_Å": {"Li": 0.094, "Ni": 0.038, "Sb": 0.029, "O": 0.053}, "rms_displacement_by_axis_at_298_K_Å": {"Li": {"a": 0.148, "b": 0.138, "c": 0.123}, "Ni": {"a": 0.06, "b": 0.06, "c": 0.074}, "Sb": {"a": 0.053, "b": 0.052, "c": 0.062}, "O": {"a": 0.072, "b": 0.072, "c": 0.075}}}, "ground_state": {"method": "r²SCAN+U", "program": "dft", "energy_above_hull_meV_per_atom": 0, "magnetic_order": "antiferromagnetic"}, "notes_on_the_results": {"notes": ["The zone's boundary is listed only where a wave doubles the cell. The softest mode there has 38% of its kinetic energy on Sb, 36% on Ni and 25% on O, and moves the atoms mostly along b.", "The spectrum has no gap wider than 6 cm⁻¹.", "The forces are those of its calculated antiferromagnetic order at 0 K.", "The remaining notes are on the crystal's structure and ground state.", "Learned potentials relaxed some other structures of this formula and put them higher, and DFT didn't calculate them, so one may still be lower."]}, "run_times": {"this_property": ["r²SCAN+U single point, 178 runs (spin-polarised): from 11 s (24 atoms, 72 k-points) to 44 s (48 atoms, 36 k-points) on 16 vCPUs (AMD EPYC), summing to 68 min.", "PBEsol+U single point, 2 runs (24 atoms, spin-polarised): 7 s (48 k-points) and 17 s (192 k-points) on 16 vCPUs (AMD EPYC).", "PBEsol+U relaxation (24 atoms, 48 k-points, spin-polarised, 6 steps): 16 s on 16 vCPUs (AMD EPYC).", "PBEsol+U single point with band energies, 2 runs (24 atoms, 192 k-points, spin-polarised): 21 s (bands at 34 k-points) and 31 s (bands at 133 k-points) on 16 vCPUs (AMD EPYC).", "PBEsol+U DFPT permittivity and Born charges with their ground state (24 atoms, 48 k-points, further k-points of its own for the field's response, spin-polarised): 39 s on 16 vCPUs (AMD EPYC).", "phonopy, phonon spectrum and thermal properties from given force constants (12 atoms): 10 s on 4 vCPUs (AMD EPYC).", "phonopy, phonon density of states from given force constants (12 atoms): 6 s on 4 vCPUs (AMD EPYC).", "phonopy, phonon dispersion from given force constants (12 atoms): 1 s on 4 vCPUs (AMD EPYC).", "Together these used 19 vCPU-hours."]}}